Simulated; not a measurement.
{"material": "perovskite PbTiO₃, as a (111) film at 0% biaxial strain", "wanted": "its permittivity, soft modes and gap, as a capacitor's dielectric", "series": ["perovskite ATiO₃, as a (111) film at 0% biaxial strain: A changes", "perovskite PbTiO₃, as a (hkl) film at 0% biaxial strain: the film's plane changes", "perovskite PbTiO₃, as a (111) film under biaxial strain: the strain changes"], "method": "Plane-wave PAW DFT in VASP 6.6.1 (a patched build, r10), at 0 K and without spin, in a neutral periodic cell, Pb₄Ti₄O₁₂. It has a cutoff of 600 eV, mostly the GW potentials, a correction for Pulay stress, and 16 k-points, moved a quarter of a step off Γ. The learned potential PET-MAD searched for distortions from 33 shaken starts, and PBEsol relaxed its lowest 3 minima and went on from the lowest. Each functional relaxed the atoms and the lattice itself, and went on downhill wherever a vibration at Γ was unstable, alone or with a strain, whose stiffness was taken from the learned potential. So only distortions with this cell's period were tried. The film is a bulk cell with no surfaces, which can stretch and shear out of its plane. Its strain is counted from the stress-free cell's lattice in the same functional, made cubic at its own volume, and is positive in tension. Force constants are by central differences: along all 57 directions in PBEsol, and along the soft and polar ones (16 in r²SCAN+rVV10 and 16 in the LDA) in the others, with PBEsol's between the rest. Optical permittivities and Born charges are by perturbation theory, which VASP doesn't have for meta-GGAs. So each permittivity that is labelled r²SCAN+rVV10 has that functional's structure and forces, but PBEsol's optical part and Born charges on that structure. For fields of 1 MV/cm, the atoms are relaxed at fixed strain under the field's forces on their zero-field Born charges, with the symmetry that the field leaves. Gaps are on a finer mesh through Γ. A hybrid's is for the r²SCAN+rVV10 structure, as PBEsol's gap there plus the hybrid's change from it on a coarse mesh. The dielectric-dependent hybrid is PBE0 with its share of exact exchange set to 1 over PBEsol's mean optical permittivity there.", "definitions": "Permittivities are relative and at fixed strain, for one domain with classical ions at 0 K, and have no part from moving walls, hopping defects or carriers. a, b and c are the conventional axes of the ideal perovskite structure, as this cell deforms them. Where it shears them, values along a, b and c are along the three perpendicular directions that lie nearest to them. A mean is a third of the trace. A numerical range is for every force constant being 0.1 eV/Å² stiffer or softer, and a permittivity is given as over a value where a direction that carries a dipole is too flat to resolve. The permittivity between two fields is the change in electric displacement over the change in field, each applied to the relaxed cell. An axis's soft mode is the lowest transverse vibration that gives at least a tenth of the ions' permittivity along it, or else the one that gives most. Where several give about a tenth, a slight change in the forces can change which that is. Even with no strain, a film's plane can split equal vibrations, and so their share. Vibrations within 5 per cm of each other count as one. A negative frequency is an imaginary one. A polar distortion is one that allows a polarisation which the ions on their ideal sites wouldn't, and may be only a dopant's off-centring. Shifts are from the nearest ideal sites, less the anions' mean shift. Their polarisation has no part from the electrons, and includes that of the atoms that move around a dopant or vacancy, which isn't ferroelectricity. Space groups hold within 0.012 Å, and coordinations are Hoppe's effective ones. A cell's framework is the bonds of the cations on Ti's sites, up to 1.3 times each one's mean length. The cell counts as its phase while it keeps most of the ideal framework's bonds, gains few others, and keeps roughly its shape, so it may be tilted, distorted, or rebuilt around a dopant.", "known_errors": ["Against measurements, where the first method is judged by marks that were set beforehand. In these checks alone, a cell with any polar distortion counts as having a 1/ε of 0, since none of the measured crystals is ferroelectric.", "1/ε of titanates and KTaO₃ at room temperature, in r²SCAN+rVV10, PBEsol and the LDA: 5 values are off by a mean 46%, 61% and 32%, or with signs −43%, −61% and −12% (mark 20%). That misses. Scored again afterwards, with each polar cell's own permittivity: 5 values are off by a mean 36%, 42% and 32%, or with signs −33%, −41% and −12%.", "1/ε of rutile, titanates and BaZrO₃ under 50 K, in r²SCAN+rVV10, PBEsol and the LDA: 6 values are off by a mean 32%, 49% and 31%, or with signs −27%, −49% and −2.7% (mark 20%). That misses.", "1/ε between undoped oxides or their axes, in r²SCAN+rVV10, PBEsol and the LDA: 20 changes are off by 23%, 24% and 26% of their mean size (mark 50%); the sign is right in 20, 20 and 20 of 20 (mark 80%). That passes. Scored again afterwards, with each polar cell's own permittivity: 20 changes are off by 24%, 26% and 26% of their mean size; the sign is right in 20, 19 and 20 of 20.", "Whether a crystal, alloy or strained film is ferroelectric when cold, in r²SCAN+rVV10, PBEsol and the LDA: it's right in 17, 15 and 17 of 19 (mark 80%). That passes.", "Anatase's soft mode under strain, with no measurement on strained rutile, in r²SCAN+rVV10, PBEsol and the LDA: 3 changes are off by 113%, 121% and 62% of their mean size (mark 50%); the sign is right in 3, 3 and 3 of 3 (mark 100%). That misses.", "SrTiO₃'s permittivity between ±1 MV/cm at room temperature, from a fit that is probably extrapolated, and which of two directions in rutile a field lowers more, in r²SCAN+rVV10, PBEsol and the LDA: 1 value is off by 39%, 54% and 17%, or with signs 39%, 54% and 17% (mark 30%); the sign is right in 1, 1 and 1 of 1 (mark 100%). That misses.", "Undoped oxides' soft modes at room temperature, in r²SCAN+rVV10, PBEsol and the LDA: 11 values are off by a mean 17%, 27% and 15%, or with signs −14%, −27% and −9% (mark 15%). That misses.", "Lattice constants from rutile to RuO₂, IrO₂ and SnO₂, in r²SCAN+rVV10, PBEsol and the LDA: 6 changes are off by 10%, 17% and 16% of their mean size (mark 20%); the sign is right in 6, 6 and 6 of 6 (mark 100%). That passes.", "Undoped oxides' lattice constants at room temperature, in r²SCAN+rVV10, PBEsol and the LDA: 12 values are off by a mean 0.2%, 0.3% and 1.2%, or with signs −0.2%, −0.3% and −1.2% (mark 0.5%). That passes.", "Undoped oxides' optical permittivity, which for the first method is PBEsol's on its structure, in r²SCAN+rVV10, PBEsol and the LDA: 7 values are off by a mean 15%, 16% and 15%, or with signs 15%, 16% and 15% (mark 10%). That misses.", "Undoped oxides' gaps, mostly optical ones, in HSE06, the dielectric-dependent hybrid, r²SCAN+rVV10, PBEsol and the LDA: 18 values are off by a mean 8%, 6%, 29%, 42% and 40%, or with signs −2.6%, 3.0%, −29%, −42% and −40% (mark 10%); 11 changes are off by 38%, 20%, 38%, 48% and 43% of their mean size (mark 50%); the sign is right in 10, 11, 10, 9 and 10 of 11 (mark 80%). That passes.", "A ferroelectric cell's permittivity is that of one frozen domain. So a dopant or strain that makes it more polar can lower it here, and yet raise it at room temperature, by bringing the Curie point nearer. No such permittivity has a check against measurements.", "A finer k-mesh moved a soft mode's force constant by up to 0.1 eV/Å² in rutile, anatase and SrTiO₃, which is about 3% of a permittivity of 100, and 30% of one of 1,000. Equivalent axes can differ by as much. Four cases were repeated whole on finer meshes, which moved their gaps by under 1%.", "In the first 63 repeats in Quantum ESPRESSO, with other potentials, PBEsol's 1/ε differed by a median 3%. Soft crystals differed more: KTaO₃'s permittivity was about 330 here and 2,500 there, and BaO's 109 and 75.", "The learned potential slightly favours polar forms. Of the first 135 cells that were searched again from another seed, two ended lower, by 1 and 4 meV per formula unit. "], "doubts": ["Some of these results are doubtful; see the notes after them."], "static_permittivity_normal_to_the_film": {"r²SCAN+rVV10": 180, "PBEsol": 222, "LDA": 224}, "static_permittivity_along_a_b_c": {"r²SCAN+rVV10": [351, 351, 32.9], "PBEsol": [408, 408, 32.3], "LDA": [456, 456, 48.0]}, "mean_static_permittivity": {"r²SCAN+rVV10": 245, "PBEsol": 282, "LDA": 320}, "principal_static_permittivities": {"r²SCAN+rVV10": [30.7, 282, 423], "PBEsol": [31.3, 333, 483], "LDA": [38.5, 393, 530]}, "optical_permittivity_along_a_b_c": {"PBEsol on the r²SCAN+rVV10 structure": [7.55, 7.55, 7.1], "PBEsol": [7.55, 7.55, 7.1], "LDA": [7.77, 7.77, 7.37]}, "normal to the film": {"static_permittivity's_numerical_range": {"r²SCAN+rVV10": [162, 205], "PBEsol": [195, 258], "LDA": [193, 268]}, "permittivity_between_fields_of_±1_MV_per_cm": {"r²SCAN+rVV10": 187, "PBEsol": 208, "LDA": 280}, "polarisation_gained_in_each_field_uC_per_cm2": {"r²SCAN+rVV10": [20.96, 11.92], "PBEsol": [22.96, 13.68], "LDA": [36.53, 12.88]}, "energy_stored_in_each_field_J_per_cm3": {"r²SCAN+rVV10": [11.15, 5.36], "PBEsol": [11.5, 6.03], "LDA": [20.44, 5.56]}}, "soft_mode_along_a_b_c_per_cm": {"r²SCAN+rVV10": [56, 56, 139], "PBEsol": [53, 53, 136], "LDA": [49, 49, 58]}, "its_share_of_the_ions'_permittivity": {"r²SCAN+rVV10": [0.53, 0.53, 0.54], "PBEsol": [0.52, 0.52, 0.56], "LDA": [0.53, 0.53, 0.26]}, "the_cell's_lowest_and_highest_optical_vibration_per_cm": {"PBEsol": [43, 812]}, "gap_eV": {"r²SCAN+rVV10": 2.02, "PBEsol": 1.64, "LDA": 1.56, "HSE06": 2.91, "dielectric-dependent hybrid": 2.74}, "dielectric-dependent_hybrid's_share_of_exact_exchange": 0.135, "space_group": {"r²SCAN+rVV10": "Cm, with a polar distortion", "PBEsol": "Cm, with a polar distortion", "LDA": "Cm, with a polar distortion"}, "a_b_c_A": {"r²SCAN+rVV10": [3.937, 3.937, 4.053], "PBEsol": [3.934, 3.934, 4.057], "LDA": [3.891, 3.891, 3.978]}, "angles_deg": {"r²SCAN+rVV10": [89.7, 89.7, 91.4], "PBEsol": [89.9, 89.9, 91.7], "LDA": [89.6, 89.6, 90.9]}, "volume_per_formula_unit_A3": {"r²SCAN+rVV10": 62.8, "PBEsol": 62.76, "LDA": 60.22}, "mean_polar_shift_of_Ti_along_a_b_c_A": {"r²SCAN+rVV10": [-0.019, -0.019, -0.27], "PBEsol": [-0.012, -0.012, -0.272], "LDA": [-0.03, -0.03, -0.231]}, "polarisation_of_the_ions'_shifts_by_formal_charges_uC_per_cm2": {"r²SCAN+rVV10": 49.5, "PBEsol": 49.9, "LDA": 44.6}, "mean_angle_at_the_anions_that_join_octahedra_deg": {"r²SCAN+rVV10": 168.7, "PBEsol": 168.8, "LDA": 169.5}, "as_a_film": {"normal_along_a_b_c": [0.59, 0.59, 0.56], "mean_stress_in_the_plane_GPa": {"r²SCAN+rVV10": 2.3, "PBEsol": 2.7, "LDA": 1.2}, "energy_over_the_stress-free_cell_meV_per_formula_unit": {"r²SCAN+rVV10": 31.1, "PBEsol": 35.4, "LDA": 12.3}}, "what_explains_them_in_r²SCAN+rVV10": {"by_element": {"Pb": {"mean_bond_A": 2.67, "shortest_bond_A": 2.516, "coordination": 8.8, "largest_shift_A": 0.43, "mean_PBEsol_born_charge_along_a_b_c_e": [3.76, 3.76, 3.5]}, "Ti": {"mean_bond_A": 1.936, "shortest_bond_A": 1.778, "coordination": 5.1, "largest_shift_A": 0.27, "mean_PBEsol_born_charge_along_a_b_c_e": [6.25, 6.25, 5.57]}, "O": {"largest_shift_A": 0.02, "mean_PBEsol_born_charge_along_a_b_c_e": [-3.34, -3.34, -3.02]}}, "framework's_bonds": {"ideal": 24, "lost": 0, "new": 0}, "valence_edge": {"over_the_mean_potential_at_the_oxygen_cores_eV": 122.89, "elements'_shares": {"O": 0.66, "Pb": 0.33}}, "conduction_edge": {"over_the_mean_potential_at_the_oxygen_cores_eV": 124.9, "elements'_shares": {"Ti": 0.96}}}, "changes": {"from": "perovskite PbTiO₃, stress-free", "1000 over the mean static permittivity": {"r²SCAN+rVV10": -10.5, "PBEsol": -12.7, "LDA": -4.9, "methods_agree_on_the_sign": "yes"}, "the gap, in eV": {"r²SCAN+rVV10": -0.04, "PBEsol": -0.06, "LDA": 0.03, "HSE06": -0.06, "dielectric-dependent hybrid": -0.1, "methods_agree_on_the_sign": "no"}}, "r²SCAN+rVV10_structure": {"cell_A": [[3.886, 3.886, 0.133], [3.986, -3.986, 0.0], [0.1, 0.1, -8.105]], "fractional_positions": {"Pb": "0.9957 0.0000 0.5352; 0.9957 0.0000 0.0352; 0.4957 0.5000 0.5352; 0.4957 0.5000 0.0352", "Ti": "0.9975 0.5000 0.7662; 0.9975 0.5000 0.2662; 0.4975 0.0000 0.7662; 0.4975 0.0000 0.2662", "O": "0.0020 0.5000 0.4855; 0.0020 0.5000 0.9855; 0.2524 0.2505 0.7316; 0.5020 0.0000 0.4855; 0.2524 0.2505 0.2316; 0.5020 0.0000 0.9855; 0.2524 0.7495 0.7316; 0.2524 0.7495 0.2316; 0.7524 0.2495 0.7316; 0.7524 0.7505 0.7316; 0.7524 0.2495 0.2316; 0.7524 0.7505 0.2316"}}, "notes_on_the_results": {"doubts": ["In the LDA a field of 1 MV/cm polarises it over 50% more than its static permittivity would, so it's probably driven into or near another form, and may not come back.", "In r²SCAN+rVV10, PBEsol and the LDA the cell is polar, so its permittivity may be a frozen ferroelectric's, and far from that at room temperature."]}, "run_times": ["a search with the learned potential PET-MAD, 2 runs (20 atoms): 76 to 122 s each on 16 vCPUs (AMD EPYC).", "PBEsol relaxation in VASP, 6 runs (20 atoms): 95 to 465 s each on 16 vCPUs (AMD EPYC, Intel Xeon).", "PBEsol forces on displaced atoms in VASP, 3 runs (20 atoms): 531 to 895 s each on 16 vCPUs (AMD EPYC, Intel Xeon).", "r²SCAN+rVV10 relaxation in VASP, 2 runs (20 atoms): 666 to 903 s each on 16 vCPUs (AMD EPYC).", "PBEsol permittivity and Born charges by perturbation theory in VASP, 3 runs (20 atoms): 788 to 1,710 s each on 16 vCPUs (AMD EPYC).", "r²SCAN+rVV10 forces on displaced atoms in VASP, 4 runs (20 atoms): 616 to 1,131 s each on 16 vCPUs (AMD EPYC, Intel Xeon).", "r²SCAN+rVV10 relaxation under constant forces in VASP, 3 runs (20 atoms): 559 to 1,507 s each on 16 vCPUs (AMD EPYC).", "r²SCAN+rVV10 levels on a fine mesh in VASP (20 atoms): 460 s on 16 vCPUs (AMD EPYC).", "PBEsol relaxation under constant forces in VASP, 2 runs (20 atoms): 259 to 302 s each on 16 vCPUs (AMD EPYC).", "PBEsol levels on a fine mesh in VASP, 3 runs (20 atoms): 129 to 177 s each on 16 vCPUs (AMD EPYC, Intel Xeon).", "LDA relaxation in VASP, 2 runs (20 atoms): 358 to 854 s each on 16 vCPUs (AMD EPYC).", "LDA forces on displaced atoms in VASP, 2 runs (20 atoms): 582 to 1,448 s each on 16 vCPUs (AMD EPYC).", "LDA permittivity and Born charges by perturbation theory in VASP (20 atoms): 787 s on 16 vCPUs (AMD EPYC).", "LDA relaxation under constant forces in VASP, 2 runs (20 atoms): 269 to 322 s each on 16 vCPUs (AMD EPYC, Intel Xeon).", "LDA levels on a fine mesh in VASP (20 atoms): 182 s on 16 vCPUs (AMD EPYC).", "HSE06 single point in VASP, 2 runs (20 atoms): 552 to 578 s each on 32 vCPUs (AMD EPYC, Intel Xeon).", "dielectric-dependent hybrid single point in VASP (20 atoms): 486 s on 32 vCPUs (AMD EPYC).", "PBEsol levels corrected by G₀W₀ in VASP (5 atoms): 1,266 s on 32 vCPUs (AMD EPYC)."]}